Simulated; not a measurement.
{"formula": "Tl2PaTaO6", "space_group": "Fm-3m", "property": "orbital make-up of the electronic states", "method": {"name": "r²SCAN, with Löwdin's projections of the states", "program": "our DFT code", "known_error": "In our tests on 61 crystals, our DFT code and VASP agreed within 0.05 eV on a centre and 1 point on a share nine times in ten, but another choice of orbitals often changes a share by 10 to 60% of itself, and typically moves a centre by 0.1 eV, or by 0.3 for an early metal's d and 0.7 for a metal's p."}, "notes": ["Our DFT code projects the states on free atoms' orbitals, made orthogonal by Löwdin's method, and our own script averages over energy, so counts and shares are approximate.", "A shell's centre is the mean energy of the middle 80% of its filled states, over all its element's atoms, and its marks are the means around their 10% and 90% points. Its count includes its share of the bonds, so a formally empty shell has one too.", "What a shell has below the lowest energy that is counted, as in the 2s bands of N, O and F, is left out, so its count can be short.", "Energies are from the valence-band top, and states are counted down to −12 eV, or −17 for Tl 6s. A shell may have gaps between its marks, so its centre is a mean and needn't be a level. Weight in a distant band can pull a mark far out, and the centre too.", "In reality the 5f states of Pa are much changed by spin–orbit coupling and by correlation, which are left out, so their figures are only a rough guide.", "The shares of the highest filled and the lowest empty state are means over any states that are degenerate with them. Those within 0.3 eV can differ, since a flatter band nearby can outweigh that state.", "The rest of the states lies in shells that aren't named, such as most elements' outer s, or in no orbital, as between the atoms. Most metals' empty p shells aren't projected on, so their neighbours' counts and shares take in part of that weight.", "The d shell of Pa is wide enough to take in part of the neighbours' states, so its weight in the filled states can be too high.", "These states are calculated without spin–orbit coupling, which would split Ta 5d and Tl 6p.", "The remaining notes are on the crystal's structure and ground state.", "Few compounds of Pa have been made, so a missing competing phase is likelier than usual.", "Where empty 5f levels set the gap, that in r²SCAN can be far narrower than a hybrid functional's, and we haven't tested it against measurement.", "With spin–orbit coupling a gap in r²SCAN is usually too narrow, so it needn't be nearer the real one than the gap without."], "values": {"filled_shells": {"Tl 6s": {"electrons_per_atom": 1.8, "centre_eV": -3.1, "lower_mark_eV": -6.0, "upper_mark_eV": -0.7}, "Tl 6p": {"electrons_per_atom": 0.5, "centre_eV": -3.6, "lower_mark_eV": -5.4, "upper_mark_eV": -1.8}, "Pa 6d": {"electrons_per_atom": 1.7, "centre_eV": -4.51, "lower_mark_eV": -6.0, "upper_mark_eV": -2.6}, "Pa 5f": {"electrons_per_atom": 1.5, "centre_eV": -2.88, "lower_mark_eV": -4.8, "upper_mark_eV": -1.9}, "Ta 5d": {"electrons_per_atom": 2.3, "centre_eV": -4.63, "lower_mark_eV": -5.9, "upper_mark_eV": -2.7}, "O 2p": {"electrons_per_atom": 4.8, "centre_eV": -3.08, "lower_mark_eV": -5.4, "upper_mark_eV": -1.4}}, "shares_within_0.3_eV_of_the_valence_band_top_percent": {"O 2p": 62, "Tl 6s": 34, "Tl 6p": 1, "Ta 5d": 1, "the rest": 2}, "shares_within_0.3_eV_of_the_conduction_band_bottom_percent": {"Pa 5f": 89, "Ta 5d": 5, "Tl 6p": 2, "O 2p": 1, "Tl 6s": 1, "Pa 6d": 1}, "shares_of_the_highest_filled_state_percent": {"O 2p": 65, "Tl 6s": 33, "the rest": 2}, "shares_of_the_lowest_empty_state_percent": {"Pa 5f": 90, "Tl 6p": 7, "Ta 5d": 2, "O 2p": 1, "the rest": 1}}, "structure": {"cell": {"a": 8.416}, "sites": [["Tl", "8c", 0.25, 0.25, 0.25], ["Pa", "4a", 0, 0, 0], ["Ta", "4b", 0.5, 0.5, 0.5], ["O", "24e", 0.2618, 0, 0]], "relaxed_in": "r²SCAN", "starting_structure": "a calculated one from the Alexandria database"}, "ground_state": {"method": "r²SCAN", "program": "our DFT code", "energy_above_hull_meV_per_atom": 29, "magnetic_order": "none"}, "run_times": {"this_property": ["Our DFT code, r²SCAN single point with density of states (10 atoms, 5×5×5 k-mesh, 12×12×12 k-mesh for the density of states): 6 s on 16 vCPUs (Intel Xeon)."]}}